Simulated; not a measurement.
{"formula": "KNdS2", "space_group": "R-3m", "property": "band gap under pressure", "method": {"name": "r²SCAN+rVV10, from cells of slightly less and more volume with the shape and atoms relaxed, at 0 K", "program": "our DFT code", "known_error": "In our tests of r²SCAN on nine mostly stiff crystals without moments, the gap's dE/d ln V was on average 1.0 eV from the measured one and its dE/dP 7 meV per GPa, though a soft crystal's error per GPa can be many times that; none of those tests used our PAW files with 4f in the core."}, "notes": ["With 4f held in the core, the band edges are those of the other electrons, and the real crystal may have a 4f level between them.", "The remaining notes are on the crystal's structure and ground state.", "Nd is calculated as trivalent, with its 4f electrons held in the core, so their moment and levels are left out. Its PAW file is pslibrary's, regenerated with an added f projector that was set by agreement with VASP.", "The gap in r²SCAN+rVV10 is usually too narrow, but the 4f levels that are left out, above all Pr's and Tb's, can really lie inside a wide gap, and make the real one narrower still."], "caution": "The crystal's structure or ground state is in some doubt; see the notes after the results.", "structure": {"cell": {"a": 4.17, "c": 21.857}, "sites": [["K", "3a", 0, 0, 0], ["Nd", "3b", 0, 0, 0.5], ["S", "6c", 0, 0, 0.237]], "relaxed_in": "r²SCAN+rVV10", "starting_structure": "a measured one from the Crystallography Open Database"}, "values": {"gap_slope_with_pressure_meV_per_GPa": -44.1, "gap_slope_with_log_volume_eV": 1.97, "least_direct_gap_slope_with_log_volume_eV": 2.12, "hydrostatic_bulk_modulus_GPa": 44.7}, "ground_state": {"method": "r²SCAN+rVV10", "program": "our DFT code", "energy_above_hull_meV_per_atom": 0, "band_gap_eV": 2.53, "magnetic_order_without_4f_moments": "none"}, "notes_on_the_results": {"notes": ["With 2% less and more volume (steps of 0.02 in ln V), and the shape and atoms relaxed, the pressure changes by +0.93 and −0.85 GPa, which is a bulk modulus of 44.7 GPa. Each 1% of volume changes a by 0.27% and c by 0.45%.", "The r²SCAN+rVV10 gap changes by −41 meV when squeezed and by +38 meV when stretched, so dE/d ln V is 1.97 eV and dE/dP is −44.1 meV per GPa.", "The least direct gap changes by −44 meV when squeezed and by +41 meV when stretched, so its dE/d ln V is 2.12 eV and its dE/dP is −47.5 meV per GPa.", "The remaining notes are on the crystal's structure and ground state.", "Learned potentials relaxed some other structures of this formula and put them higher, and DFT didn't calculate them, so one may still be lower."]}, "run_times": {"this_property": ["Our DFT code, r²SCAN+rVV10 relaxation in a fixed cell, 5 runs (4 atoms, 392 k-points): from 7 s (1 step) to 16 s (3 steps) on 4 vCPUs (AMD EPYC), summing to 56 s.", "Our DFT code, r²SCAN+rVV10 single point with band energies, 3 runs (4 atoms, bands at 39 k-points): from 5 s to 7 s (both of those: 108 k-points) on 4 vCPUs (AMD EPYC), summing to 17 s.", "Together these used 4.9 vCPU-minutes."]}}